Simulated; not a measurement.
{"formula": "Zr4FeCoP2", "space_group": "Pm", "property": "magnetic moments under pressure", "method": {"name": "r²SCAN, from cells of slightly less and more volume with the shape and atoms relaxed, at 0 K", "program": "dft", "known_error": "In our tests of r²SCAN on three strongly magnetic metals, the net moment's fall with pressure was within 12% of the measured one in two of them, but three times too small in YFe₂, and in 29 crystals whose d ln m/d ln V was 1 or more, another meta-GGA found no magnetic order in half, and typically differed by a factor of two in the rest."}, "notes": ["The remaining notes are on the crystal's structure and ground state.", "r²SCAN puts the magnetic metals Cr, Fe and Co too low in energy beside many of their compounds, so one that has been made can seem unstable, most of all where that element is among its competing phases.", "r²SCAN can give a metal moments that are too large, or that the real one lacks, and can choose the wrong order."], "values": {"log_moment_slope_with_log_volume": 2.35, "hydrostatic_bulk_modulus_GPa": 150}, "structure": {"cell": {"a": 5.285, "b": 3.613, "c": 7.52, "beta": 109.96}, "sites": [["Zr", "1a", 0, 0, 0], ["Zr", "1a", 0.4789, 0, 0.4781], ["Zr", "1b", 0.0622, 0.5, 0.6336], ["Zr", "1b", 0.5552, 0.5, 0.1317], ["Fe", "1a", 0.4069, 0, 0.8459], ["Co", "1b", 0.1327, 0.5, 0.2718], ["P", "1a", 0.9162, 0, 0.3471], ["P", "1b", 0.6364, 0.5, 0.7712]], "relaxed_in": "r²SCAN", "starting_structure": "a calculated one from the Open Quantum Materials Database"}, "ground_state": {"method": "r²SCAN", "program": "dft", "energy_above_hull_meV_per_atom": 75, "magnetic_order": "antiferromagnetic"}, "notes_on_the_results": {"notes": ["With 2% less and more volume (steps of 0.02 in ln V), and the shape and atoms relaxed, in the same magnetic order, the pressure changes by +3.12 and −2.87 GPa, which is a bulk modulus of 150 GPa. Each 1% of volume changes a by 0.33%, b by 0.30% and c by 0.36%, and the angles too.", "The integral of the spin density's size, which is 0.42 μB per atom, changes by −4.60% when squeezed and by +4.81% when stretched, so d ln m/d ln V is 2.35."]}, "run_times": {"this_property": ["r²SCAN relaxation in a fixed cell, 7 runs (16 atoms, 320 k-points, spin-polarised): from 84 s (2 steps) to 3.9 min (4 steps) on 16 vCPUs (Intel Xeon), summing to 19 min."]}}